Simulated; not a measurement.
{"formula": "PrPt2B2C", "space_group": "I4/mmm", "property": "plasma frequency and Fermi velocity", "method": {"name": "r²SCAN", "program": "Our DFT code and BoltzTraP2 26.3.1", "known_error": "In our tests on 28 metals, its plasma frequencies missed the measured ones by 13% in the median and were mostly too high, most of all in the magnets Fe and FeSn, at 1.7 and 2.6 times the measured."}, "notes": ["BoltzTraP2 interpolated the bands from 10736 irreducible k-points. The sums over the Fermi surface are at 300 K, without spin–orbit coupling. The plasma frequency is Drude's, unscreened. All electrons are taken to have one mean free path λ, which isn't calculated. Correlations that make electrons heavier are left out.", "The remaining notes are on the crystal's structure and ground state.", "Pr is calculated as trivalent, with its 4f electrons held in the core, so their moment and levels are left out. Its PAW file is pslibrary's, regenerated with an added f projector that was set by agreement with VASP.", "The ground state's values with spin–orbit coupling are our DFT code's without it, plus the changes that VASP finds in r²SCAN, since our DFT code can't add it with our PAW files that hold 4f electrons in the core."], "values": {"plasma_frequency_eV": 5.18, "rms_fermi_velocity_1e5_m_per_s": 6.33, "resistivity_times_mean_free_path_1e-16_ohm_m2": 12.5, "lowest_plasma_frequency_eV": 5.04, "highest_plasma_frequency_eV": 5.44, "resistivity_times_mean_free_path_along_best_axis_1e-16_ohm_m2": 10.9, "resistivity_times_mean_free_path_along_worst_axis_1e-16_ohm_m2": 13.5}, "structure": {"cell": {"a": 3.857, "c": 10.762}, "sites": [["Pr", "2a", 0, 0, 0], ["Pt", "4d", 0, 0.5, 0.25], ["B", "4e", 0, 0, 0.3622], ["C", "2b", 0, 0, 0.5]], "relaxed_in": "r²SCAN", "starting_structure": "a calculated one from the Materials Project"}, "ground_state": {"method": "r²SCAN", "program": "our DFT code", "energy_above_hull_meV_per_atom": 13, "magnetic_order_without_4f_moments": "none"}, "notes_on_the_results": {"notes": ["The plasma frequency is 5.04 eV in the ab plane and 5.44 along c, with a root mean square of 5.18. On their own k-mesh, these sums have 0.34 states per eV and atom at the Fermi level.", "The resistivity times λ is 13.5 × 10⁻¹⁶ Ω m² in the ab plane and 10.9 along c, with a harmonic mean of 12.5."]}, "run_times": {"this_property": ["Our DFT code, r²SCAN single point with band energies, 7 runs (6 atoms, 576 k-points): from 9 s (bands at 89 k-points) to 25 s (bands at 320 k-points) on 4 vCPUs (AMD EPYC), summing to 2.2 min.", "Our DFT code, r²SCAN single point with band energies, 9 runs (6 atoms, 576 k-points): from 8 s to 18 s (both of those: bands at 2,147 k-points) on 16 vCPUs (AMD EPYC), summing to 2.0 min.", "BoltzTraP2, band interpolation and Boltzmann transport, 4 runs (6 atoms, 4 bands): from 9 s (89 irreducible k-points) to 32 s (1,624 irreducible k-points) on 4 vCPUs (AMD EPYC), summing to 63 s.", "BoltzTraP2, band interpolation and Boltzmann transport, 2 runs (6 atoms, 4 bands): 83 s (3,919 irreducible k-points) and 12 min (10,736 irreducible k-points) on 32 vCPUs.", "Together these used 7.9 vCPU-hours."]}}